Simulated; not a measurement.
{"formula": "SrCaAs2", "space_group": "P-62m", "property": "band gap", "method": {"name": "HSE06, without phonons or spin–orbit coupling, but for the values that name the coupling", "program": "dft"}, "notes": ["The change that spin–orbit coupling makes to the gap is from HSE06 made self-consistent with it.", "In our tests on 16 gaps under 4 eV, HSE06 with the coupling was 0.2 eV narrower than measured on average, and it can be 1 eV narrower in an ionic crystal."], "caution": "The crystal's structure or ground state is in some doubt; see the notes after the results.", "structure": {"cell": {"a": 8.085, "c": 6.009}, "sites": [["Sr", "3f", 0.3139, 0, 0], ["Ca", "3g", 0.6505, 0, 0.5], ["As", "2e", 0, 0, 0.2965], ["As", "4h", "1/3", "2/3", 0.2203]], "relaxed_in": "r²SCAN+rVV10", "starting_structure": "a calculated one from the Open Quantum Materials Database"}, "values": {"band_gap_eV": 0.35, "gap_type": "indirect", "valence_top_at": "Γ", "conduction_bottom_at": "A", "least_direct_gap_eV": 1.53, "least_direct_gap_at": "A", "band_gap_with_spin_orbit_eV": 0.25, "least_direct_gap_with_spin_orbit_eV": 1.46}, "ground_state": {"method": "r²SCAN+rVV10", "program": "dft", "energy_above_hull_meV_per_atom": 40, "band_gap_eV": 0.0, "magnetic_order": "none"}, "notes_on_the_results": {"notes": ["The remaining notes are on the crystal's structure and ground state.", "The crystal lies 40 meV per atom above another structure of this formula, one from our own calculations in space group P6_3/mmc.", "The ground state's bands, in r²SCAN+rVV10, touch or overlap only slightly, and that functional can close a real gap."], "on_the_method": {"known_error": "In our tests on 27 semiconductors to which it gave under 1 eV, HSE06 missed the measured gap by 0.2 eV on average."}}, "run_times": {"this_property": ["HSE06 single point with band energies, 2 runs (12 atoms, bands at 3 k-points): 36 s (3×3×3 k-mesh) and 74 s (80 k-points) on 16 vCPUs (AMD EPYC).", "r²SCAN+SOC single point with band energies (12 atoms, 96 k-points, with a search for the band edges over many further k-points): 25 s on 16 vCPUs (AMD EPYC).", "HSE06+SOC single point with band energies (12 atoms, 3×3×3 k-mesh, bands at 1 k-point): 2.1 min on 32 vCPUs (AMD EPYC).", "r²SCAN single point, 2 runs (12 atoms): 18 s (36 k-points) and 40 s (288 k-points) on 4 vCPUs (AMD EPYC).", "r²SCAN single point with band energies, 2 runs (12 atoms, 175 k-points): 24 s (bands at 78 k-points) and 34 s (bands at 213 k-points) on 16 vCPUs (AMD EPYC).", "r²SCAN single point with band energies, 2 runs (12 atoms, 175 k-points): 30 s (bands at 6 k-points) and 31 s (bands at 12 k-points) on 4 vCPUs (AMD EPYC).", "Together these used 2.1 vCPU-hours."]}}